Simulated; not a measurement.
{"formula": "PbSe", "space_group": "Fm-3m", "property": "a dopant's or impurity's charge states, levels and formation energy", "of": {"defect": "Si on Pb's site"}, "series": ["Guests on Pb's site in PbSe (Fm-3m)", "Si on Pb's site in different crystals"], "results": {"r²SCAN+rVV10": {"method": {"name": "r²SCAN+rVV10 supercell at one k-point, searched from several starting structures in PBEsol, corrected for its size, and set against HSE06's band edges, with the energies of the states that are stable or nearly so from a larger supercell of 128 atoms at four k-points", "program": "VASP 6.6.1 for the supercells and the alignment of the band edges, and our DFT code for the host's permittivities, gap in HSE06 and competing phases, with our own scripts for the search, the relaxations and the size correction", "known_error": "As it's run here, against 16 measured levels of s and p elements on a site (12 in Si or Ge), this method was 0.09 eV off on average, or 7% of the gap (34% at worst), where guessing mid-gap is 31% off. That passed our mark. It gave no value for 2 more. For impurities of all sorts it missed our pass mark in Ge, since it lacked over a fifth of the levels and it often mistook the change from one guest to another: 29 levels were 24% of the gap off on average, and mostly too high. The tests of the method as it's run here weren't blind: the calculation, and our rules for which values count, were refined after results on those cases had been seen, though nothing was fitted to them. Formation energies were checked only for 8 interstitial 3d metals in Si, and were 0.43 eV (16%) from measured ones on average, and mostly too low.", "formation_energies": "They are VASP's, all lowered by 0.03 eV, which is our DFT code's difference from it on single points at a charge of +2, each with its own elements. That is because VASP's PAW files here are lighter."}, "values": {"host_band_gap_in_HSE06_eV": 0.72, "stable_charges": [2, 0], "transition_levels": [{"charges": "+2/0", "above_valence_band_eV": 0.43, "below_conduction_band_eV": 0.29}], "formation_energy_with_fermi_level_at_valence_band_top_eV": {"+2": 0.53, "+1": 1.21, "0": 1.38}, "formation_energy_with_fermi_level_in_mid_gap_eV": 1.25, "growth_for_these_energies": {"favours_the_defect": "most", "chemical_potentials_from_elements_at_0_K_eV": {"Si": 0.0, "Pb": -0.52}, "in_equilibrium_with": ["elemental Si", "solid Pb₂SiSe₄ from the Materials Project"]}, "capture_of_a_carrier": {"check_of_the_relaxation_energy": {"method": "r²SCAN+rVV10 in VASP, on its own structures, corrected for each cell's size", "in_the_first_supercell_at_one_k_point_eV": 0.43, "in_128_atoms_with_four_k_points_eV": 0.53}, "charge_before": 1, "captures": "electron", "zero_phonon_line_eV": 0.55, "relaxation_energy_eV": 0.43, "mean_phonon_energy_meV": null, "huang_rhys_factor": null, "classical_barrier_to_nonradiative_capture_eV": 0.01, "emission_peak_if_radiative_eV": null, "emission_width_at_300_K_eV": null}}, "bader_charges": {"method": "Bader's partition of r²SCAN+rVV10's density in our DFT code, on VASP's structures and spins, in units of e. They are usually much smaller than formal charges.", "by_the_cell's_charge": {"+2": {"guest": 2.18, "atom_that_it_replaces": 0.96, "nearest_neighbours": [{"element": "Se", "count": 4, "mean_charge": -1.06, "in_the_perfect_crystal": -0.96}]}, "0": {"guest": 0.85, "atom_that_it_replaces": 0.96, "nearest_neighbours": [{"element": "Se", "count": 3, "mean_charge": -0.93, "in_the_perfect_crystal": -0.96}]}}}, "second_code": {"method": "Our DFT code repeated the stable states in r²SCAN+rVV10 as single points on VASP's structures and spins, with its own PAW files and its own energies of the elements. It then searched each for a lower electronic state, with the spin free and the atoms held. The structures, the band edges, any change in a larger supercell and any hydrogen-like estimate are taken from the first calculation, so those aren't checked.", "levels_above_valence_band": {"(+2/0)": {"VASP_eV": 0.43, "dft_eV": 0.43, "difference_as_percent_of_the_gap": 0.7}}, "formation_energy_from_the_elements_in_mid_gap": {"VASP_eV": 1.8, "dft_eV": 1.77, "difference_as_percent": -1.9}, "search_by_charge": {"+2": "It found no state more than 0.05 eV lower.", "0": "It found no state more than 0.05 eV lower."}}}, "HSE06": {"method": {"name": "HSE06 supercell at one k-point, with the atoms relaxed from where r²SCAN+rVV10 left them after a search in PBEsol, and corrected for its size, with r²SCAN+rVV10's changes of energy in a larger supercell of 128 atoms at four k-points", "program": "Our DFT code, after the semilocal runs in VASP 6.6.1, with our own scripts for the search, the relaxations and the size correction", "known_error": "As it's run here, against 18 measured levels of s and p elements on a site (13 in Si or Ge), this method was 0.08 eV off on average, or 9% of the gap (36% at worst), and mostly too high, where guessing mid-gap is 32% off. That passed our mark. For impurities of all sorts it missed our pass mark in Ge, since it lacked over a fifth of the levels and it often mistook the change from one guest to another: 30 levels were 24% of the gap off on average, and mostly too high. The tests of the method as it's run here weren't blind: the calculation, and our rules for which values count, were refined after results on those cases had been seen, though nothing was fitted to them."}, "values": {"host_band_gap_eV": 0.72, "stable_charges": [2, 0], "transition_levels": [{"charges": "+2/0", "above_valence_band_eV": 0.51, "below_conduction_band_eV": 0.21}]}}, "DD-RSH-CAM": {"method": {"name": "DD-RSH-CAM supercell at one k-point, with the atoms relaxed from where r²SCAN+rVV10 left them after a search in PBEsol, and corrected for its size, with r²SCAN+rVV10's changes of energy in a larger supercell of 128 atoms at four k-points", "program": "Our DFT code, after the semilocal runs in VASP 6.6.1, with our own scripts for the search, the relaxations and the size correction", "known_error": "As it's run here, against 16 measured levels of s and p elements on a site (13 in Si or Ge), this method was 0.10 eV off on average, or 10% of the gap (42% at worst), and mostly too high, where guessing mid-gap is 31% off. That passed our mark. It gave no value for 2 more. For impurities of all sorts it missed our pass mark in Ge, since it lacked over a fifth of the levels and it often mistook the change from one guest to another: 30 levels were 23% of the gap off on average, and mostly too high. The tests of the method as it's run here weren't blind: the calculation, and our rules for which values count, were refined after results on those cases had been seen, though nothing was fitted to them."}, "values": {"host_band_gap_eV": 0.54, "stable_charges": [2, 0], "transition_levels": [{"charges": "+2/0", "above_valence_band_eV": 0.35, "below_conduction_band_eV": 0.18}]}}}, "agreement": "The functionals r²SCAN+rVV10, HSE06 and DD-RSH-CAM agree that this defect can turn positive (a donor level), and that it is stable at a charge of +2 and 0. A level counts here however deep it is, and needn't dope the crystal. The one level that can be compared is (+2/0): r²SCAN+rVV10, HSE06 and DD-RSH-CAM put it 60%, 71% and 65% of the way up their gaps, and differ by 11% of the gap. These results aren't independent: the hybrids start from r²SCAN+rVV10's structures and spins, or from each other's, and try no other charge, and r²SCAN+rVV10 takes HSE06's band edges.", "formation_energy_from_the_elements_in_mid_gap": {"about": "The guest comes from its element at 0 K, and any atom that it replaces returns to its own, so no compound limits their chemical potentials. The Fermi level is in the middle of HSE06's gap, and each method has its own lowest charge there. The elements have r²SCAN's structures and magnetic orders in each method, but for weak moments and moves worth under 0.05 eV, and any change that r²SCAN found in a larger supercell is added in each. Unless it's noted otherwise, the r²SCAN and rev-vdW-DF2 values are VASP's, shifted by our DFT code's difference from it on single points in r²SCAN. The HSE06 value comes from the same code and supercells as its levels, with no dispersion forces. The rev-vdW-DF2 value comes from single points in VASP on r²SCAN's structures and spins, at each charge within 0.5 eV of the lowest in r²SCAN. HSE06's and rev-vdW-DF2's formation energies haven't been checked against measurements. The charge in mid-gap is +2 in r²SCAN+rVV10, +2 in HSE06, 0 in rev-vdW-DF2.", "r²SCAN+rVV10": {"program": "VASP, shifted towards our DFT code", "charge": 2, "energy_eV": 1.77}, "HSE06": {"program": "our DFT code", "charge": 2, "energy_eV": 1.39, "by_charge_with_fermi_level_at_valence_band_top_eV": {"+2": 0.67, "0": 1.69}}, "rev-vdW-DF2": {"program": "VASP, shifted towards our DFT code", "charge": 0, "energy_eV": 1.55}, "agreement": {"on_the_sign": "they agree", "spread_eV": 0.38, "spread_as_percent_of_the_mean_size": 24}}, "explaining_quantities": {"about": "These are for the first supercell, and the charges that came out stable, except those whose energy is only an estimate. Each functional relaxes from the last one's structure, and stops once it's predicted to gain under 8 meV more (16 in r²SCAN, after its first step), so distances may be a few hundredths of an Å off its own minimum, or still the last one's. One k-point can split bonds that should be equal, by as much as 6% for a soft centre in a narrow gap, and so a splitting of that size doesn't show a real distortion. A guest's move off its site may be false too. Orbitals are Kohn–Sham ones at the supercell's one k-point, which misses the band edges, and count from that functional's own valence-band top with no correction for the cell's charge, so they aren't transition levels. The nearest atoms needn't all be bonded.", "host_band_edges_on_r²SCAN+rVV10's_structure_with_the_mean_potentials_aligned": {"r²SCAN+rVV10": {"valence_band_top_eV": 0.0, "conduction_band_bottom_eV": 0.57}, "HSE06": {"valence_band_top_eV": -0.12, "conduction_band_bottom_eV": 0.6}}, "host_static_permittivity_in_r²SCAN_principal_values": [215.4, 215.4, 215.4], "r²SCAN+rVV10": {"moments_and_shares": "within VASP's atomic spheres", "nearest_atoms_of_the_replaced_atom_Å": {"Se": [3.07, 3.07, 3.07, 3.07, 3.07, 3.07]}, "by_charge": {"+2": {"nearest_atoms_Å": {"Se": [2.28, 2.28, 2.31, 2.31, 3.89], "Pb": [3.82]}, "guest_off_its_site_Å": 0.82, "largest_move_of_a_host_atom_Å": 1.0, "the_cell's_moment_μB": 0, "highest_filled_orbital": {"eV": -0.45, "percent_on_the_guest": 0}, "lowest_empty_orbital": {"eV": 0.66, "percent_on_the_guest": 7}}, "0": {"no_atom_moved_in_this_functional": true, "nearest_atoms_Å": {"Se": [2.52, 2.52, 2.54, 3.31, 3.43, 3.43]}, "guest_off_its_site_Å": 0.37, "largest_move_of_a_host_atom_Å": 0.4, "the_cell's_moment_μB": 0, "highest_filled_orbital": {"eV": -0.17, "percent_on_the_guest": 18}, "lowest_empty_orbital": {"eV": 0.95, "percent_on_the_guest": 3}}}}, "HSE06": {"moments_and_shares": "Hirshfeld's and Voronoi's, in our DFT code", "nearest_atoms_of_the_replaced_atom_Å": {"Se": [3.07, 3.07, 3.07, 3.07, 3.07, 3.07]}, "by_charge": {"+2": {"nearest_atoms_Å": {"Se": [2.28, 2.28, 2.31, 2.31, 3.92], "Pb": [3.79]}, "guest_off_its_site_Å": 0.83, "largest_move_of_a_host_atom_Å": 1.02, "the_cell's_moment_μB": 0, "highest_filled_orbital": {"eV": -0.51, "percent_on_the_guest": 1}, "lowest_empty_orbital": {"eV": 0.96, "percent_on_the_guest": 4}}, "0": {"nearest_atoms_Å": {"Se": [2.49, 2.49, 2.51, 3.37, 3.45, 3.45]}, "guest_off_its_site_Å": 0.38, "largest_move_of_a_host_atom_Å": 0.41, "the_cell's_moment_μB": 0, "highest_filled_orbital": {"eV": -0.21, "percent_on_the_guest": 19}, "lowest_empty_orbital": {"eV": 1.14, "percent_on_the_guest": 2}}}}, "DD-RSH-CAM": {"moments_and_shares": "Hirshfeld's and Voronoi's, in our DFT code", "nearest_atoms_of_the_replaced_atom_Å": {"Se": [3.07, 3.07, 3.07, 3.07, 3.07, 3.07]}, "by_charge": {"+2": {"nearest_atoms_Å": {"Se": [2.28, 2.28, 2.31, 2.31, 3.92], "Pb": [3.78]}, "guest_off_its_site_Å": 0.83, "largest_move_of_a_host_atom_Å": 1.01, "the_cell's_moment_μB": 0, "highest_filled_orbital": {"eV": -0.54, "percent_on_the_guest": 1}, "lowest_empty_orbital": {"eV": 0.77, "percent_on_the_guest": 4}}, "0": {"nearest_atoms_Å": {"Se": [2.5, 2.5, 2.52, 3.32, 3.42, 3.43]}, "guest_off_its_site_Å": 0.36, "largest_move_of_a_host_atom_Å": 0.41, "the_cell's_moment_μB": 0, "highest_filled_orbital": {"eV": -0.3, "percent_on_the_guest": 16}, "lowest_empty_orbital": {"eV": 0.96, "percent_on_the_guest": 2}}}}}, "structure": {"host": {"relaxed_in": "r²SCAN+rVV10", "relaxed_by": "our DFT code", "cell": {"a": 6.141}, "sites": [["Pb", "4a", 0, 0, 0], ["Se", "4b", 0.5, 0.5, 0.5]], "starting_structure": "a measured one from the Crystallography Open Database"}, "defect_in_r²SCAN+rVV10": {"supercell_vectors_Å": [[9.211, 0.0, -9.211], [0.0, 9.211, -9.211], [9.211, 9.211, 0.0]], "the_16_nearest_atoms_from_the_guest_by_charge_Å": {"+2": [["Se", -0.66, 2.08, -0.66], ["Se", -0.67, -2.08, -0.66], ["Se", 2.26, 0.0, -0.48], ["Se", -0.48, 0.01, 2.26], ["Pb", 2.7, 0.01, 2.7], ["Se", -0.58, 0.0, -3.85], ["Se", -3.86, 0.0, -0.58], ["Pb", -0.51, -3.08, 2.55], ["Pb", 2.55, -3.09, -0.51], ["Pb", 2.54, 3.11, -0.51], ["Pb", -0.51, 3.12, 2.54], ["Pb", -3.65, 0.01, 2.52], ["Pb", 2.53, 0.01, -3.65], ["Se", 2.47, -3.07, 2.47], ["Se", 2.47, 3.07, 2.47], ["Pb", -3.67, -2.96, -0.52]], "0": [["Se", 2.5, -0.14, -0.26], ["Se", -0.25, -0.13, 2.5], ["Se", -0.28, 2.51, -0.28], ["Se", -0.3, -3.28, -0.3], ["Se", -3.41, -0.18, -0.28], ["Se", -0.28, -0.18, -3.42], ["Pb", 2.92, -0.14, 2.91], ["Pb", -0.18, 2.96, 2.88], ["Pb", 2.89, 2.96, -0.18], ["Pb", -0.17, -3.22, 2.85], ["Pb", 2.85, -3.21, -0.18], ["Pb", -3.22, -0.15, 2.86], ["Pb", 2.86, -0.15, -3.23], ["Pb", -3.25, 2.88, -0.19], ["Pb", -0.18, 2.87, -3.26], ["Pb", -3.19, -0.16, -3.2]]}}}, "notes": {"on all the methods": ["Charges from +2 to −2 were calculated, in a supercell of 54 atoms whose images lie 13.0 Å apart. There, at one mean-value k-point, away from Γ, VASP relaxed 49 defect structures with PBEsol, and then, with r²SCAN+rVV10, the best at each charge that the defect held. A relaxation stops, often at its first step in the second functional, once it is predicted to gain under 4 meV more in the first or 8 meV in the second (16 after its first step), and that gain is counted. One that runs out of steps may have up to 50 meV left. The size correction (after Kumagai and Oba) uses a static permittivity of over 200. Of the structures in PBEsol, 28 began from random distortions, at charges of +2, +1 and 0, and four of these came to no usable end. Where PBEsol left other forms near the best there, the lowest few were relaxed in r²SCAN+rVV10 too. Last, three in PBEsol began from the best structure of a nearby charge. That stage, with its finds carried to nearby charges, lowered the first supercell's own state by 0.65 eV at +2. Since the first supercell's size can decide between close structures, two more of them, at charges of +1 and 0, were relaxed in r²SCAN+rVV10 in a larger one too. No clearly lower state came of that.", "An electron that might trap itself beside it wasn't sought.", "Only the nearest neighbours are listed, so longer bonds may be left out.", "Every value leaves out spin–orbit coupling, which in r²SCAN+rVV10 narrows the host's gap by 0.54 eV (95%).", "The host was relaxed with its symmetry kept. On a coarser k-mesh that both codes took, VASP's gap with the supercell's PAW files differs from our DFT code's in HSE06 by +0.020 eV (+2.7%), and in DD-RSH-CAM by +0.061 eV (+11.4%). The conduction-band bottom is set by our DFT code's gap, so depths below it from VASP's cells would change by as much against VASP's own.", "DD-RSH-CAM's share of exact exchange comes from the electronic permittivity in r²SCAN, and wasn't made self-consistent. Fitted to the screening in the random-phase approximation on r²SCAN's bands, its inverse range is 1.19 Å⁻¹.", "Spin–orbit coupling closes the host's gap in r²SCAN, or nearly does, and may invert its bands, so that gap's change may understate how far the edges move.", "The search can still miss a lower structure. In 91 settled defects of a random sample, twelve further random starting structures at each charge that they held lowered the least energy at some Fermi level by over 0.1 eV in 11, in r²SCAN's first supercell. The median of those falls was 0.4 eV (17% of the gap), and the largest 1.9 eV. Counting unstable charges too, 27 of 424 states fell by over 0.1 eV. This record's values include no such further random structures.", "To scale any error here, 0.1 eV is 14% of this crystal's gap in HSE06. The tests and other runs of ours that the methods' notes cite mostly used earlier builds of the programs."], "on r²SCAN+rVV10": ["Aligned by the mean electrostatic potential, HSE06's valence-band top lies 0.12 eV below r²SCAN+rVV10's, and its conduction-band bottom 0.03 eV above r²SCAN+rVV10's, whose gap is 0.57 eV with the supercell's settings. Unless it is said below, a deep level stays put while those edges move, so its depth changes by that edge's shift.", "With r²SCAN+rVV10, VASP also relaxed the states that are stable or nearly so in a larger supercell, of 128 atoms whose images lie 17.4 Å apart, and corrected them likewise. That changed their energies by +0.29 eV at +2, +0.25 eV at +1 and +0.21 eV at 0. In that cell they and the perfect crystal were last relaxed with four k-points in place of one, which by itself changed their energies by up to 0.05 eV. The results include those changes, while the structures and the relaxation that follows a capture are the first cell's. Any other charge takes the change of the nearest one that was repeated. Counting from the valence-band top, the first cell alone gave (+2/0) at 0.47 eV. A still larger cell might move the formation energy by up to as much again, either way.", "The level (+2/0) takes more than one electron at once (negative U), and there the charge +1 lies 0.26 eV higher.", "At a charge of 0, it has 3 Se at 2.52 to 2.54 Å, where Pb had 6 Se at 3.07 Å (of which 3 Se are now 3.31 to 3.43 Å away), and lies 0.4 Å off the site. At a charge of +2, it has 4 Se at 2.28 to 2.31 Å, where Pb had 6 Se at 3.07 Å (of which 2 Se are now 3.90 Å away), and lies 0.8 Å off the site, and 2 Se atoms have moved 1.0 Å towards the defect's site.", "At a charge of +1 the defect can capture an electron from the conduction-band bottom, which frees 0.55 eV. The atoms then move, by 3.9 amu^½ Å in mass-weighted distance, and give 0.43 eV to phonons, so the emission peaks at 0.12 eV. Of that relaxation, 0.10 eV is the correction for the cell's size, mostly for the ions' polarisation beyond it. The motion and its forces are only those within the cell. The two states' parabolas cross 0.01 eV up, which is the classical barrier to capture without light. Any error in HSE06's gap passes into these energies. This capture is at the level (+1/0), 0.17 eV above the valence-band top and 0.55 eV below the conduction-band bottom. That isn't among the levels above, since the state at a charge of +1 misses being stable by 0.26 eV where it comes nearest. In that state, with one unpaired electron and 40% of the atoms' spin on one Si, it has 3 Se at 2.35 Å, where Pb had 6 Se at 3.07 Å (of which 3 Se are now 3.36 to 3.54 Å away), and lies 0.6 Å off the site. With the atoms held, the captured electron's level lies near its band as the supercell's own run has that, which needn't be at the edge from which these energies count. So it may be mixed with that band's states, which would weaken the forces, and the phonons' energy, the Huang–Rhys factor and any emission's width aren't settled. By these energies so much of what the capture frees goes to phonons that it would hardly give light, so its peak is only for information. In our tests of an earlier version of this method in GaN, emission peaks were 0.15 to 0.9 eV too low, or 4 to 26% of its gap.", "The chemical potentials rest on energies at 0 K in r²SCAN+rVV10, by our DFT code, of the elements, the host and any competing phases, each relaxed within its symmetry and searched for lower magnetic states in small cells. Those phases were picked from lists of known and predicted crystals by earlier calculations and learned potentials' estimates, so one may have been missed. Unmeasured cells that seem to be only the host with a little of the guest weren't counted."], "on HSE06": ["Our DFT code then relaxed the perfect cell and three of the defect's structures in HSE06, on the same lattice but without dispersion forces. The perfect cell's atoms hardly moved. The valence-band top is the perfect cell's highest level, moved by HSE06's step from its k-point to the true top, and the gap of 0.7 eV is HSE06's by our DFT code.", "At each structure's end our DFT code searched for a lower electronic state, with the net spin free. The atoms were held in that search, so it can miss a state that is lower only once they have moved. For the states that count it found none more than 0.03 eV lower.", "With r²SCAN+rVV10, VASP also relaxed the states that are stable or nearly so in a larger supercell, of 128 atoms whose images lie 17.4 Å apart, and corrected them likewise. That changed their energies by +0.29 eV at +2, +0.25 eV at +1 and +0.21 eV at 0. In that cell they and the perfect crystal were last relaxed with four k-points in place of one, which by itself changed their energies by up to 0.05 eV. HSE06 wasn't run in that cell, and its energies at those charges are given the same changes. Any other charge takes the change of the nearest one that was repeated.", "As the Fermi level rises through the gap, the defect's charge goes from +2 to 0. (+2/0) lies 0.51 eV above the valence-band top and 0.21 eV below the conduction-band bottom. It takes more than one electron at once (negative U), and there the charge +1 lies 0.20 eV higher by a hydrogen-like estimate. No negative state was found to be stable in the gap.", "Counting from the valence-band top, the study from r²SCAN+rVV10's energies, in the same gap, has (+2/0) at 0.43 eV.", "At a charge of 0, it has 3 Se at 2.50 Å, where Pb had 6 Se at 3.07 Å (of which 3 Se are now 3.37 to 3.45 Å away), and lies 0.4 Å off the site. At a charge of +2, it has 4 Se at 2.28 to 2.31 Å, where Pb had 6 Se at 3.07 Å (of which 2 Se are now 3.93 Å away), and lies 0.8 Å off the site, and 2 Se atoms have moved 1.0 Å towards the defect's site.", "The defect's own relaxation in HSE06 gained 0.03 eV at +2, 0.03 eV at +1 and 0.01 eV at 0."], "on DD-RSH-CAM": ["Our DFT code then relaxed the perfect cell and three of the defect's structures in DD-RSH-CAM, on the same lattice but without dispersion forces. The perfect cell's atoms hardly moved. The valence-band top is the perfect cell's highest level, moved by DD-RSH-CAM's step from its k-point to the true top, and the gap of 0.5 eV is DD-RSH-CAM's by our DFT code. DD-RSH-CAM's share of exact exchange falls from 100% at short range to 6% at long range, which is the inverse of the crystal's electronic permittivity, and is half way between at 0.4 Å.", "At each structure's end our DFT code searched for a lower electronic state, with the net spin free. The atoms were held in that search, so it can miss a state that is lower only once they have moved. For the states that count it found none more than 0.03 eV lower.", "With r²SCAN+rVV10, VASP also relaxed the states that are stable or nearly so in a larger supercell, of 128 atoms whose images lie 17.4 Å apart, and corrected them likewise. That changed their energies by +0.29 eV at +2, +0.25 eV at +1 and +0.21 eV at 0. In that cell they and the perfect crystal were last relaxed with four k-points in place of one, which by itself changed their energies by up to 0.05 eV. DD-RSH-CAM wasn't run in that cell, and its energies at those charges are given the same changes. Any other charge takes the change of the nearest one that was repeated.", "As the Fermi level rises through the gap, the defect's charge goes from +2 to 0. (+2/0) lies 0.35 eV above the valence-band top and 0.18 eV below the conduction-band bottom. It takes more than one electron at once (negative U), and there the charge +1 lies 0.18 eV higher by a hydrogen-like estimate. No negative state was found to be stable in the gap.", "Counting from the valence-band top, the study from r²SCAN+rVV10's energies, in HSE06's gap of 0.7 eV, has (+2/0) at 0.43 eV. That puts (+2/0) 0.29 eV below HSE06's conduction-band bottom.", "At a charge of 0, it has 3 Se at 2.51 Å, where Pb had 6 Se at 3.07 Å (of which 3 Se are now 3.32 to 3.43 Å away), and lies 0.4 Å off the site. At a charge of +2, it has 4 Se at 2.28 to 2.31 Å, where Pb had 6 Se at 3.07 Å (of which 2 Se are now 3.92 Å away), and lies 0.8 Å off the site, and 2 Se atoms have moved 1.0 Å towards the defect's site.", "The defect's own relaxation in DD-RSH-CAM gained 0.02 eV at +2, 0.01 eV at +1 and 0.01 eV at 0."]}, "run_times": ["HSE06 single point, with a search for lower states, in our DFT code (54 atoms): 208 s on 8 vCPUs (AMD EPYC).", "HSE06 relaxation, with a search for lower states, in our DFT code, 4 runs (54 atoms): 107 to 863 s each on 8 vCPUs (AMD EPYC, Intel Xeon).", "HSE06 band edges of the host in our DFT code (2 atoms): 6 s on 16 vCPUs (AMD EPYC).", "DD-RSH-CAM single point, with a search for lower states, in our DFT code (54 atoms): 393 s on 8 vCPUs (AMD EPYC).", "DD-RSH-CAM relaxation, with a search for lower states, in our DFT code, 4 runs (54 atoms): 129 to 786 s each on 8 vCPUs (AMD EPYC, Intel Xeon).", "DD-RSH-CAM band edges of the host in our DFT code (2 atoms): 6 s on 16 vCPUs (AMD EPYC).", "HSE06 single point of a reference in our DFT code, 2 runs (1 to 2 atoms): 7 to 15 s each on 8 vCPUs (AMD EPYC).", "r²SCAN+rVV10 single point, with a search for lower states, in our DFT code, 3 runs (54 atoms): 60 to 88 s each on 8 vCPUs (AMD EPYC, Intel Xeon).", "r²SCAN+rVV10 single point of a reference in our DFT code, 2 runs (1 to 2 atoms): 3 to 4 s each on 8 vCPUs (AMD EPYC)."]}